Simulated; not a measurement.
{"formula": "Pb2O3", "space_group": "Pnma", "property": "electric field gradients and quadrupole couplings", "method": {"name": "r²SCAN", "program": "dft", "known_error": "In our tests on 74 crystals, 83 quadrupole couplings of various elements lay typically 10% from the measured ones, and within 25% four times in five, though small ones can be far off."}, "notes": ["The gradients are for atoms at rest. Vzz is the tensor's principal value of largest size. A coupling is the size of eQVzz/h, for the isotope's tabulated quadrupole moment Q (Stone, IAEA, INDC(NDS)-0833, 2021). A site's number counts its element's sites in the structure's order.", "Spin–orbit coupling is left out, which can move the gradients at and beside Pb. In our tests it moved some heavy elements' by next to nothing, and Bi's in Bi₂Se₃ by over half.", "We haven't compared a gradient at Pb1 and Pb2 with measurement, so the known error doesn't cover it."], "caution": "The crystal's structure or ground state is in some doubt; see the notes after the results.", "structure": {"cell": {"a": 6.019, "b": 8.48, "c": 5.877}, "sites": [["Pb", "4a", 0, 0, 0], ["Pb", "4c", 0.0369, 0.25, 0.4972], ["O", "4c", 0.4715, 0.25, 0.5945], ["O", "8d", 0.1974, 0.5427, 0.6909]], "relaxed_in": "r²SCAN", "starting_structure": "a calculated one from the Open Quantum Materials Database"}, "values": {"sites": {"Pb1": {"Vzz_1e21_V_per_m2": -5.86, "asymmetry": 0.2}, "Pb2": {"Vzz_1e21_V_per_m2": -13.2, "asymmetry": 0.45}, "O1": {"Vzz_1e21_V_per_m2": 9.47, "asymmetry": 0.48, "Vzz_axis": "along b", "isotope": "17O", "quadrupole_coupling_size_MHz": 5.86, "highest_NQR_line_MHz": 1.69}, "O2": {"Vzz_1e21_V_per_m2": 10.8, "asymmetry": 0.37, "Vzz_axis": "at 13° to its shortest bond (to Pb)", "isotope": "17O", "quadrupole_coupling_size_MHz": 6.69, "highest_NQR_line_MHz": 1.95}}}, "ground_state": {"method": "r²SCAN", "program": "dft", "energy_above_hull_meV_per_atom": 59, "magnetic_order": "none"}, "notes_on_the_results": {"notes": ["By Löwdin's projections, O1's p orbital along the axis of Vzz holds 1.50 electrons, and the two across it 1.74 each on average; O2's p orbital along the axis of Vzz holds 1.47 electrons, and the two across it 1.75 each on average. These counts move charge from anions to cations, so they compare only between sites with like neighbours, and to about 0.03 electron. In our tests such counts followed large changes of a gradient, but not always those of about 10%.", "The remaining notes are on the crystal's structure and ground state.", "Another structure of this formula, one from the Materials Project in space group P2_1/c, lies 50 meV per atom below the crystal.", "At its size, the gap in r²SCAN is typically 20 to 40% too narrow, by our tests, and can be under half the real one."]}, "run_times": {"this_property": ["r²SCAN single point with electric field gradients (20 atoms, 144 k-points): 15 s on 4 vCPUs (AMD EPYC).", "r²SCAN single point (20 atoms, 144 k-points): 39 s on 4 vCPUs (AMD EPYC).", "Together these used 3.6 vCPU-minutes."]}}